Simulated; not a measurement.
{"formula": "FeGa3", "space_group": "P4_2/mnm", "property": "the elastic constants, and the bulk, shear and Young's moduli, in a hybrid", "method": {"name": "small strains in a hybrid, starting from the crystal as relaxed in r²SCANh", "program": "dft", "run_in": "r²SCANh", "as_run": ["The DFT code strained the relaxed crystal in r²SCANh. Its stresses are corrected for a coarse k-mesh by runs of r²SCAN."], "in_general": "The crystal is strained slightly along each independent direction, in the hybrid that relaxed it and its own magnetic order. Each cell's atoms are relaxed on a coarse k-mesh, and r²SCAN's change of stress on a fine one corrects for that, except in a magnetic or correlated insulator, or where a strain nearly closes r²SCAN's gap. The moduli are Hill's means at 0 K. The DFT code relaxes the crystal and each strained cell's atoms, and gives the stresses. Our own scripts combine them and fit the constants."}, "notes": ["The DFT code strained the relaxed crystal in r²SCANh. Its stresses are corrected for a coarse k-mesh by runs of r²SCAN."], "values": {"bulk_modulus_in_GPa": 124, "shear_modulus_in_GPa": 80, "Young's_modulus_in_GPa": 198}, "structure": {"cell": {"a": 6.166, "c": 6.461}, "sites": [["Fe", "4f", 0.1571, 0.1571, 0], ["Ga", "4c", 0, 0.5, 0], ["Ga", "8j", 0.3452, 0.3452, 0.2636]], "relaxed_in": "r²SCANh", "starting_structure": "a measured one from the Crystallography Open Database"}, "notes_on_the_results": {"notes": ["Elastic constants in GPa (atoms relaxed under strains of about 1%, x along a and y in the plane of a and b): C₁₁ = 232, C₁₂ = 72.9, C₁₃ = 85.9, C₃₃ = 169, C₄₄ = 96.4, C₆₆ = 93.5.", "A polycrystal, by Hill's mean: bulk modulus 124 GPa, shear modulus 80.5 GPa, Young's modulus 198 GPa, Poisson's ratio 0.23.", "Held at the hybrid's lattice and not its own, and with its atoms relaxed, r²SCAN gives a bulk modulus of 124 GPa and a shear modulus of 77.4 GPa."]}, "run_times": {"this_calculation": ["r²SCAN relaxation in a fixed cell for the elastic constants, 5 runs (16 atoms, 200 k-points): from 28 s to 50 s (both of those: 4 steps) on 16 vCPUs (AMD EPYC), summing to 3.4 min.", "r²SCANh relaxation in a fixed cell for the elastic constants, 4 runs (16 atoms, 3×3×3 k-mesh): from 93 s (2 steps) to 2.6 min (4 steps) on 16 vCPUs (AMD EPYC), summing to 7.9 min.", "r²SCAN single point for the elastic constants, 6 runs (16 atoms): from 6 s (3×3×3 k-mesh) to 22 s (200 k-points) on 4 vCPUs, summing to 79 s.", "r²SCAN single point for the elastic constants, 2 runs (16 atoms, 200 k-points): 9 to 13 s each on 16 vCPUs (AMD EPYC).", "Together these used 3.2 vCPU-hours."]}}